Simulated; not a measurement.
{"formula": "Ba2Rh", "space_group": "C2/m", "property": "magnetic ground state among collinear orders", "method": {"name": "r²SCAN+rVV10", "program": "dft", "known_error": "On metals with no moment on V to Ni or in an f shell in our tests, it told rightly whether a magnet has a net moment or is an antiferromagnet in 4 of 7, gave moments to 7 of 18 that have no magnetic order, and made weak magnets' moments several times too large. Its competing phases and elements may have used any of our builds. Put on one zero, their energies agreed within 0.13 meV per atom in nine of ten, but about one magnetic run in fifty ended in another state."}, "caution": "Some of these results are doubtful; see the notes after them.", "values": {"magnetic_order": "ferromagnetic", "kind_of_order_is_decided_in_this_method": false, "net_moment_μB_per_formula_unit": 0.15, "magnetisation_T": 0.015, "spin_polarisation_at_fermi_level_percent": -5, "list_of_orders": [{"order": "parallel spins", "energy_meV_per_magnetic_atom": -5.8}, {"order": "no moments", "energy_meV_per_magnetic_atom": 0}]}, "structure": {"cell": {"a": 14.862, "b": 4.275, "c": 9.761, "beta": 131.83}, "sites": [["Ba", "4i", 0.0616, 0, 0.2536], ["Ba", "4i", 0.2989, 0, 0.2111], ["Rh", "4i", 0.4028, 0, 0.982]], "relaxed_in": "r²SCAN+rVV10", "starting_structure": "a calculated one from the Alexandria database"}, "ground_state": {"method": "r²SCAN+rVV10", "program": "dft", "energy_above_hull_meV_per_atom": 19}, "notes_on_the_results": {"notes": ["By their coarse meshes of k-points, the list's energies can be several meV off.", "The polarisation is averaged over about 0.1 eV, and is negative since it favours the minority spin.", "The crystal's relaxation moved far from the starting structure.", "The magnetic order is undecided, since no order with opposed spins was tried. The values are for parallel spins. The moment lies between the atoms. DFT often gives a metal weak moments that the real one lacks, so this one's may not be real.", "This is the lowest state found from two collinear starts. The list's distances and energies, per Rh, are from rougher runs with fewer k-points, on the structure relaxed from parallel spins. With the two compared states relaxed and with the full k-points, the best other state lies 6.4 meV per Rh higher. Most of the moment lies outside the spheres of the atoms that count as magnetic, so these energies aren't couplings between those atoms' spins."]}}